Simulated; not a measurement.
{"formula": "Sc2VO4(AsO4)", "space_group": "I-4m2", "property": "phonon spectrum", "method": {"name": "harmonic phonons by finite displacements in r²SCAN", "program": "The DFT code for the forces and phonopy 4.13 for the dynamical matrices, with our own scripts for the force constants, their interpolation and the sums", "known_error": "In our tests of r²SCAN on insulators without moments, the highest optical frequency at Γ, without any longitudinal shift, was typically 1.3% from the measured one (91 crystals) and the entropy at 298 K 1.2% (62), with nine in ten within about 6 and 4%, but one soft polar mode was 30% too low. Those tests had phonopy's usual interpolation, and not this one, which hasn't been tested against measurement. It's least sure for the softest sound waves, which it can make too stiff or too soft, and so for the displacements, above all in layers, chains or molecules."}, "notes": ["The force constants are from frozen waves at 4 distinct wavevectors, on a superlattice that is at least 11 Å across.", "The LO–TO splitting is from Born charges and ε∞ found by perturbation theory with r²SCAN.", "The optical frequencies at Γ are without the shift of the longitudinal modes.", "The sums over the modes are given whether or not the crystal survives to each temperature, and leave out anharmonicity and thermal expansion.", "An instability between the calculated wavevectors could be missed, as could a weak one to a uniform strain.", "The Debye temperature is that of a Debye spectrum with the same mean frequency, and can lie far from the usual one, which rests on the sound waves.", "Wavevectors q are in the reciprocal axes of the conventional cell.", "The remaining notes are on the crystal's structure and ground state.", "In our tests on thirteen oxides of pentavalent V, the gap in r²SCAN was from 13% narrower than the measured one to 30% wider, and more often wider."], "structure": {"cell": {"a": 6.753, "c": 6.119}, "sites": [["Sc", "2a", 0, 0, 0], ["Sc", "2c", 0, 0.5, 0.25], ["V", "2b", 0, 0, 0.5], ["As", "2d", 0, 0.5, 0.75], ["O", "8i", 0.1915, 0, 0.6806], ["O", "8i", 0.3123, 0, 0.0687]], "relaxed_in": "r²SCAN", "starting_structure": "a calculated one, made by putting other elements into a structure from the Materials Project or the Crystallography Open Database and relaxing it with the learned potential PET-OMat"}, "values": {"has_imaginary_modes": false, "highest_frequency_cm-1": 976, "optical_frequencies_at_gamma_cm-1": [99, 137, 137, 158, 158, 188, 214, 238, 247, 256, 256, 260, 260, 276, 319, 319, 320, 320, 363, 364, 414, 414, 461, 470, 508, 789, 789, 830, 853, 853, 878, 893, 937], "highest_longitudinal_frequency_at_gamma_cm-1": 964, "frequencies_at_zone_boundary_cm-1": {"q = (1/2, 0, 1/2)": [91, 122, 134, 138, 147, 149, 175, 207, 221, 227, 233, 258, 266, 266, 273, 280, 289, 293, 308, 315, 335, 359, 390, 403, 407, 443, 473, 526, 794, 804, 849, 849, 856, 896, 926, 971], "q = (0, 0, 1)": [95, 95, 150, 150, 158, 160, 205, 205, 212, 221, 230, 230, 242, 269, 270, 270, 276, 293, 295, 295, 323, 323, 414, 414, 414, 420, 491, 502, 785, 785, 862, 862, 885, 916, 933, 933], "q = (1/2, 1/2, 0)": [107, 119, 159, 159, 181, 186, 186, 187, 201, 220, 225, 241, 242, 254, 258, 259, 266, 280, 305, 317, 339, 341, 371, 421, 431, 446, 496, 501, 799, 820, 853, 884, 888, 894, 926, 942]}, "dispersion_cm-1": {"(ζ, 0, 0)": {"ζ = 0": [0, 0, 0, 99, 137, 137, 158, 158, 187, 214, 238, 247, 256, 257, 260, 276, 306, 319, 319, 320, 363, 364, 375, 414, 435, 461, 470, 508, 789, 830, 846, 853, 878, 893, 937, 948], "ζ = 1/2*": [71, 98, 136, 147, 160, 171, 185, 194, 208, 210, 232, 244, 248, 251, 258, 272, 275, 278, 309, 313, 341, 341, 402, 410, 419, 451, 482, 514, 789, 816, 857, 861, 887, 902, 928, 942], "ζ = 1": [95, 95, 150, 150, 158, 160, 205, 205, 212, 221, 230, 230, 242, 269, 270, 270, 276, 293, 295, 295, 323, 323, 414, 414, 414, 420, 491, 502, 785, 785, 862, 862, 885, 916, 933, 933]}, "(ζ, ζ, 0)": {"ζ = 0": [0, 0, 0, 99, 137, 137, 158, 158, 187, 214, 238, 247, 256, 257, 260, 276, 306, 319, 319, 320, 363, 364, 375, 414, 435, 461, 470, 508, 789, 830, 846, 853, 878, 893, 937, 948], "ζ = 1/4*": [65, 80, 118, 126, 157, 164, 169, 179, 181, 210, 229, 241, 244, 266, 273, 282, 289, 299, 299, 318, 348, 358, 393, 395, 433, 462, 477, 508, 793, 825, 853, 863, 881, 895, 931, 948], "ζ = 1/2": [107, 119, 159, 159, 181, 186, 186, 187, 201, 220, 225, 241, 242, 254, 258, 259, 266, 280, 305, 317, 339, 341, 371, 421, 431, 446, 496, 501, 799, 820, 853, 884, 888, 894, 926, 942]}, "(0, 0, ζ)": {"ζ = 0": [0, 0, 0, 99, 137, 137, 158, 158, 194, 214, 247, 256, 256, 260, 260, 274, 319, 319, 320, 320, 363, 364, 404, 414, 414, 465, 470, 516, 789, 789, 853, 853, 875, 893, 937, 964], "ζ = 1/2*": [83, 83, 133, 133, 136, 149, 149, 180, 218, 229, 252, 260, 263, 263, 290, 290, 314, 314, 322, 322, 333, 337, 369, 399, 399, 446, 466, 528, 793, 793, 851, 851, 853, 891, 931, 976], "ζ = 1": [95, 95, 150, 150, 158, 160, 205, 205, 212, 221, 230, 230, 242, 269, 270, 270, 276, 293, 295, 295, 323, 323, 414, 414, 414, 420, 491, 502, 785, 785, 862, 862, 885, 916, 933, 933]}}, "density_of_states": {"bin_width_cm-1": 50, "percent_of_modes": [0, 2, 9, 11, 12, 15, 10, 4, 8, 3, 3, 0, 0, 0, 0, 3, 4, 9, 4, 2]}, "mean_frequency_cm-1": 407, "mean_frequency_by_element_cm-1": {"Sc": 251, "V": 433, "As": 337, "O": 451}, "debye_temperature_of_the_mean_frequency_K": 780, "widest_gap_cm-1": 256, "branch_groups": [{"branches": 28, "range_cm-1": [0, 529], "kinetic_energy_percent": {"O": 62, "Sc": 21}}, {"branches": 8, "range_cm-1": [785, 976], "kinetic_energy_percent": {"O": 82, "V": 11}}], "zero_point_energy_meV_per_atom": 75.6, "vibrational_free_energy_meV_per_atom": {"50 K": 76, "100 K": 75, "200 K": 67, "298 K": 52, "600 K": -28, "1000 K": -188}, "vibrational_entropy_J_per_K_mol_atoms": {"50 K": 0.7, "100 K": 3.7, "200 K": 11.2, "298 K": 17.7, "600 K": 32.1, "1000 K": 44.0}, "isochoric_heat_capacity_J_per_K_mol_atoms": {"50 K": 2.0, "100 K": 7.3, "200 K": 14.4, "298 K": 18.1, "600 K": 22.5, "1000 K": 24.0}, "isochoric_specific_heat_at_298_K_J_per_g_K": 0.631, "mean_on_site_force_constant_N_per_m": {"Sc": 195, "V": 820, "As": 792, "O": 265}, "rms_displacement_along_one_axis_at_298_K_Å": {"Sc": 0.07, "V": 0.06, "As": 0.062, "O": 0.09}, "rms_displacement_along_one_axis_at_0_K_Å": {"Sc": 0.042, "V": 0.036, "As": 0.034, "O": 0.059}, "rms_displacement_by_axis_at_298_K_Å": {"Sc": {"c": 0.069, "perpendicular to c": 0.07}, "V": {"c": 0.053, "perpendicular to c": 0.064}, "As": {"c": 0.054, "perpendicular to c": 0.066}, "O": {"c": 0.083, "perpendicular to c": 0.093}}}, "ground_state": {"method": "r²SCAN", "program": "dft", "energy_above_hull_meV_per_atom": 1, "magnetic_order": "none"}, "notes_on_the_results": {"notes": ["For the interpolation, each force constant, apart from the dipoles' part, which is summed by Ewald's method, is shared among its pair's periodic images, with weights that fall as the seventh power of their distance, and the shares are then adjusted to meet Born and Huang's conditions of rotational invariance and zero stress. That leaves the modes at the superlattice's own wavevectors as they were calculated.", "The zone's boundary is listed only where a wave doubles the cell. The softest mode there has 49% of its kinetic energy on O, 31% on As and 14% on Sc, and moves the atoms mostly perpendicular to c. O moves furthest.", "The dispersion's lines are in the reciprocal axes of the conventional cell, and run from Γ up to the wave that doubles the primitive cell. A point with * is interpolated, which is least sure for the lowest branches, and can make a real mode imaginary, or an imaginary one real. At ζ = 0 the longitudinal modes have their shift for that direction."]}, "run_times": {"this_property": ["r²SCAN single point, 55 runs: from 8 s (12 atoms, 4×4×4 k-mesh) to 31 s (24 atoms, 32 k-points) on 4 vCPUs (AMD EPYC), summing to 17 min.", "r²SCAN DFPT permittivity and Born charges with their ground state (12 atoms, 4×4×4 k-mesh, further k-points of its own for the field's response): 12 s on 4 vCPUs (AMD EPYC).", "phonopy, phonon spectrum and thermal properties from given force constants (12 atoms): 3 s on 4 vCPUs (AMD EPYC).", "phonopy, phonon spectrum and thermal properties from given force constants (12 atoms): 13 s on 1 vCPU (Intel Xeon).", "phonopy, phonon density of states from given force constants (12 atoms): 4 s on 1 vCPU (Intel Xeon).", "phonopy, phonon dispersion from given force constants (12 atoms): 1 s on 1 vCPU (Intel Xeon).", "Together these used 70 vCPU-minutes."]}}